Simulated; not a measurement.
{"material": "amorphous As₄₅Se₃₈S₁₇", "family": "infrared chalcogenide glasses", "design": {"base": "As", "second": "S", "second_percent": 17, "third": "Se", "third_percent": 38, "fourth": null, "fourth_percent": 0}, "nominal_atomic_percent": {"As": 45.0, "S": 17.0, "Se": 38.0}, "method": "One cell of this glass, which learned potentials quenched from the melt and DFT then relaxed. One cell's values scatter about the glass's. The melts were cooled under a load, which was chosen to bring six trial glasses near their measured densities. So fast a quench leaves more disorder than a real glass has, and the composition may really crystallise or unmix. VASP then calculated the cells in r²SCAN+rVV10 at one k-point, without spin. A cell counts as relaxed if no force is over 0.15 eV/Å. A learned potential proposes how the ions follow a strain or a field, and directions in which it slides are pinned. That can leave one cell's modulus a fifth too high. The moduli are Voigt's averages, an upper bound. Neighbours are counted within 0.4 Å of the sum of their covalent radii but not across four-membered rings, and their means are over the atoms. The mean bond length averages each kind of bond's median. The formation energy is from the elements' crystals and molecules, whose runs had their own cutoff and k-meshes, with no correction. The electrons' responses are plain r²SCAN's. The spectrum is of independent electrons on a finer mesh, with the empty bands raised by HSE06's shift. Tauc's line is fitted where α is 100,000 to 400,000 per cm. The index is at 1550 nm, from that spectrum alone. The index leaves out the defects' absorption, below the Tauc gap or under 0.25 eV in r²SCAN. A nearly gapless cell's index can be a fifth from the others'.", "check_against_measurements": {"summary": "Against measurements on chalcogenide films and glasses, this method's mean error, and its root-mean-square error in a change, were: density 3% low and 4% (32 cases, and 1 with no value); Young's modulus 14% low and 20% (32 cases); index 7% high and 11% (18 cases); dielectric constant κ 4% high and 24% (8 cases, and 2 with no value); Tauc gap 22% low and 29% (27 cases). Over amorphous materials of all sorts, they were 1% high and 2% for 50 bond lengths, and 1% high and 13% for 53 coordination numbers. Between like materials the Tauc gap did no better than predicting no change. There were too few cases to judge dielectric constant κ. No formation energy or thermal conductivity was compared.", "properties": {"density": {"bar": "met", "least_change_taken_as_resolved": "10%"}, "Young's modulus": {"bar": "missed, with an error in a change of 20%, against a bar of 13% and 44% for predicting no change", "least_change_taken_as_resolved": "22%"}, "refractive index": {"bar": "missed, with an error in a change of 11%, against a bar of 3.5% and 22% for predicting no change", "least_change_taken_as_resolved": "13%"}, "mean bond length": {"bar": "missed, with an error in a change of 2.7% among films, against a bar of 2% and 22% for predicting no change", "least_change_taken_as_resolved": "4%"}, "mean coordination number": {"bar": "missed, with an error in a change of 13% (15% among films), against a bar of 10% and 69% for predicting no change", "least_change_taken_as_resolved": "17%"}}, "failed": {"Tauc gap, between like materials": "an error in a change of 29%, against a bar of 9% and 24% for predicting no change"}}, "atoms_in_the_cell": {"As": 46, "S": 17, "Se": 39}, "density_g_per_cm3": 4.132, "youngs_modulus_gpa": 15.931, "mean_coordination": 2.471, "mean_bond_length_angstrom": 2.396, "formation_energy_ev_per_atom": -0.038, "static_dielectric_constant": 12.967, "refractive_index": 2.871, "tauc_gap_ev": 1.492, "bulk_modulus_gpa": 15.415, "shear_modulus_gpa": 5.999, "electronic_dielectric_constant": 7.986, "hse06_gap_between_levels_at_gamma_ev": 1.7, "failures": [], "structure_from_the_learned_potential": {"cubic_cell_side_angstrom": 14.248, "positions_angstrom": {"As": [[7.148, 3.652, 11.617], [13.407, 7.449, 8.173], [13.219, 12.149, 10.807], [10.186, 6.65, 8.893], [8.046, 12.955, 11.949], [2.233, 1.39, 7.621], [3.928, 9.254, 3.361], [3.094, 7.283, 0.285], [9.803, 2.969, 4.985], [6.951, 6.243, 14.164], [12.689, 4.329, 4.584], [1.674, 5.744, 5.192], [3.471, 6.331, 7.714], [0.418, 13.548, 5.16], [10.414, 11.885, 6.186], [2.197, 3.801, 11.249], [0.817, 1.685, 11.129], [11.634, 3.535, 12.21], [7.216, 4.034, 8.239], [0.804, 2.674, 2.33], [11.052, 6.5, 0.12], [11.461, 10.321, 3.045], [0.396, 10.626, 7.149], [6.917, 13.596, 6.93], [11.895, 1.006, 9.596], [11.381, 3.384, 1.563], [1.471, 13.632, 1.3], [0.767, 11.469, 3.742], [3.939, 1.959, 0.929], [6.879, 0.89, 13.847], [8.984, 0.361, 7.937], [1.183, 12.522, 11.897], [4.794, 3.562, 8.727], [6.809, 10.004, 13.875], [0.072, 5.559, 13.099], [9.562, 5.087, 1.602], [4.261, 10.754, 11.035], [6.886, 10.133, 5.417], [4.435, 4.945, 2.332], [11.491, 6.634, 6.748], [4.301, 12.012, 8.844], [12.437, 11.505, 0.122], [8.547, 8.884, 1.129], [7.091, 5.237, 4.805], [4.88, 8.898, 9.46], [10.256, 9.33, 6.454]], "S": [[2.805, 1.713, 2.892], [7.21, 5.913, 6.982], [2.521, 6.167, 2.243], [12.761, 9.625, 1.26], [9.848, 8.256, 13.647], [8.641, 8.827, 4.945], [13.715, 2.371, 9.473], [14.112, 9.885, 5.052], [12.935, 9.687, 8.279], [13.981, 0.835, 1.463], [4.012, 10.077, 7.709], [5.943, 6.615, 1.944], [12.149, 6.998, 10.002], [0.568, 5.331, 10.888], [7.063, 5.34, 10.109], [4.418, 1.901, 7.249], [0.594, 11.957, 14.136]], "Se": [[8.662, 13.579, 14.223], [2.61, 13.669, 6.276], [3.27, 9.575, 1.066], [8.103, 12.294, 5.215], [5.827, 0.719, 1.757], [12.255, 4.33, 6.968], [9.987, 12.472, 8.474], [9.276, 8.897, 8.594], [3.192, 11.384, 4.187], [1.881, 10.4, 11.013], [0.873, 7.733, 13.72], [10.318, 1.748, 2.959], [5.52, 4.548, 13.203], [6.73, 12.121, 8.801], [6.168, 10.223, 3.117], [5.583, 2.132, 10.549], [9.513, 11.006, 1.75], [0.343, 2.764, 4.722], [2.836, 0.307, 13.775], [4.639, 4.849, 4.73], [10.195, 5.449, 12.359], [7.386, 2.859, 4.95], [10.053, 5.875, 3.765], [5.738, 13.445, 12.52], [2.405, 7.86, 6.129], [8.147, 10.57, 11.958], [12.045, 14.055, 11.692], [1.926, 4.096, 13.653], [13.41, 12.708, 7.01], [10.31, 0.725, 5.983], [5.983, 8.017, 12.803], [10.296, 2.639, 10.419], [2.408, 0.368, 9.855], [3.053, 7.37, 9.854], [12.376, 10.405, 12.206], [10.637, 2.141, 13.899], [12.087, 12.557, 3.187], [13.746, 6.481, 4.41], [1.559, 4.872, 7.518]]}}, "structure_relaxed_by_dft": {"cubic_cell_side_angstrom": 14.165, "positions_angstrom": {"As": [[7.078, 3.639, 11.504], [13.512, 7.398, 8.384], [13.046, 12.042, 10.719], [10.276, 6.55, 8.999], [8.251, 12.969, 11.938], [2.166, 1.366, 7.535], [3.885, 9.143, 3.316], [2.976, 7.246, 0.27], [9.816, 3.086, 4.791], [6.84, 6.301, 13.998], [12.643, 4.187, 4.647], [1.644, 5.75, 5.133], [3.497, 6.338, 7.671], [0.296, 13.453, 5.087], [10.377, 11.838, 6.197], [2.312, 3.668, 11.225], [0.846, 1.594, 11.103], [11.464, 3.638, 11.965], [7.141, 4.05, 8.113], [0.805, 2.693, 2.31], [10.902, 6.464, 0.032], [11.37, 10.249, 3.113], [0.459, 10.523, 7.104], [6.843, 13.526, 6.946], [11.85, 0.958, 9.584], [11.247, 3.387, 1.399], [1.431, 13.592, 1.26], [0.745, 11.348, 3.714], [4.022, 1.855, 0.952], [7.018, 0.939, 14.034], [8.965, 0.393, 7.848], [1.127, 12.422, 11.771], [4.722, 3.568, 8.631], [6.757, 10.065, 13.793], [0.062, 5.475, 12.858], [9.363, 5.019, 1.438], [4.226, 10.726, 10.991], [6.885, 9.944, 5.396], [4.341, 4.943, 2.27], [11.647, 6.588, 6.873], [4.275, 11.996, 8.799], [12.359, 11.453, 0.165], [8.414, 8.813, 1.11], [6.96, 5.27, 4.743], [4.926, 8.909, 9.378], [10.287, 9.257, 6.526]], "S": [[2.782, 1.675, 2.849], [7.179, 5.966, 6.913], [2.412, 6.19, 2.259], [12.662, 9.568, 1.305], [9.823, 8.34, 13.574], [8.72, 8.735, 4.954], [13.624, 2.399, 9.543], [13.979, 9.782, 5.034], [12.966, 9.625, 8.352], [13.878, 0.909, 1.329], [4.018, 10.091, 7.618], [5.868, 6.588, 1.908], [12.17, 7.0, 10.185], [0.777, 5.249, 10.693], [6.978, 5.336, 10.005], [4.343, 1.901, 7.151], [0.585, 11.88, 14.036]], "Se": [[8.755, 13.453, 0.119], [2.53, 13.623, 6.11], [3.156, 9.549, 1.06], [8.038, 12.17, 5.24], [5.763, 0.504, 1.897], [12.232, 4.248, 7.054], [9.878, 12.391, 8.489], [9.289, 8.773, 8.643], [3.16, 11.268, 4.166], [1.839, 10.306, 10.933], [0.749, 7.655, 13.619], [10.158, 1.765, 2.789], [5.426, 4.596, 13.056], [6.719, 12.083, 8.836], [6.14, 10.126, 3.109], [5.582, 2.089, 10.368], [9.372, 10.898, 1.871], [0.443, 2.736, 4.738], [2.868, 0.239, 13.657], [4.544, 4.692, 4.665], [9.917, 5.471, 12.225], [7.392, 2.916, 4.932], [9.876, 5.594, 3.684], [5.963, 13.621, 12.387], [2.341, 7.855, 6.117], [8.123, 10.565, 11.876], [12.024, 13.992, 11.728], [1.906, 4.072, 13.603], [13.327, 12.579, 7.002], [10.198, 0.613, 5.84], [5.816, 8.103, 12.722], [10.173, 2.591, 10.214], [2.34, 0.234, 9.736], [3.117, 7.388, 9.834], [12.294, 10.315, 12.173], [10.55, 2.152, 13.626], [11.952, 12.513, 3.175], [13.562, 6.394, 4.386], [1.605, 4.834, 7.453]]}}, "run_times": ["melt and quench on a learned NEP in LAMMPS, and an anneal on PET-MAD-S 1.6, 6 runs (98 to 102 atoms): 1,092 to 1,199 s each on 4 vCPUs (AMD EPYC).", "r²SCAN+rVV10 relaxation in VASP, 6 runs (98 to 102 atoms): 465 to 777 s each on 16 vCPUs (AMD EPYC, Intel Xeon).", "r²SCAN response to a field in VASP, 4 runs (98 to 102 atoms): 1,395 to 2,635 s each on 16 vCPUs (AMD EPYC, Intel Xeon).", "r²SCAN+rVV10 force constants in VASP, 4 runs (98 to 102 atoms): 526 to 987 s each on 16 vCPUs (AMD EPYC, Intel Xeon).", "r²SCAN+rVV10 elastic constants in VASP, 6 runs (98 to 102 atoms): 563 to 2,441 s each on 16 vCPUs (AMD EPYC, Intel Xeon).", "HSE06 levels in VASP, 4 runs (98 to 102 atoms): 149 to 176 s each on 16 vCPUs (Intel Xeon).", "r²SCAN optical spectrum in VASP, 4 runs (98 to 102 atoms): 396 to 733 s each on 16 vCPUs (AMD EPYC, Intel Xeon)."]}